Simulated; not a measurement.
{"formula": "Cs2PbGeCl6", "space_group": "Fm-3m", "property": "relaxed structure and formation energy", "method": {"name": "r²SCAN+rVV10", "program": "dft"}, "notes": ["A learned potential took the relaxation's first steps, and DFT finished it. No distortion of lower symmetry was looked for, except any that an order of spins or orbitals brings, so the crystal may be unstable against one.", "The values with spin–orbit coupling rest on a further run, with no atom moved. All the others leave it out. In our tests on four compounds of Pb, formation energies lay 0.12 eV per atom below measured enthalpies on average without the coupling, and 0.03 below with it.", "The hull is built from a list of measured and predicted phases of these elements, in the same method. Most of those were relaxed by a learned potential and then loosely by DFT, which in a few left the potential's cell as it was.", "Without spin–orbit coupling, which lowers free atoms of Tl, Pb, Bi and Po, the cohesive energy is too high.", "The formation energy is relative to bcc Cs, fcc Pb, diamond Ge and Cl₂ molecules.", "Our list of phases has no other structure of this formula, so none was compared.", "Without spin–orbit coupling, the gap in r²SCAN+rVV10 of a compound of Pb, Bi or Po can be far wider than the real one, as it is in PbTe and Bi₂Te₃.", "With spin–orbit coupling a gap in r²SCAN+rVV10 is usually too narrow, so it needn't be nearer the real one than the gap without."], "values": {"formation_energy_eV_per_atom": -1.694, "energy_above_hull_meV_per_atom": 23, "cohesive_energy_eV_per_atom": 3.35, "band_gap_eV": 1.57, "gap_is_direct": true, "least_direct_gap_eV": 1.57, "density_g_per_cm3": 3.94, "volume_Å3_per_atom": 31.97, "magnetic_order": "none", "formation_energy_with_spin_orbit_eV_per_atom": -1.665, "band_gap_with_spin_orbit_eV": 0.78, "least_direct_gap_with_spin_orbit_eV": 0.78, "dimensions_of_bonding": 3, "is_polar": false, "nearest_neighbours_Å": {"Ge–Cl": 2.61, "Pb–Cl": 2.82, "Cs–Cl": 3.84}, "neighbours": {"Cs": "12 Cl at 3.84 Å [CsCl₁₂ cuboctahedron]", "Pb": "6 Cl at 2.82 Å [PbCl₆ octahedron]", "Ge": "6 Cl at 2.61 Å [GeCl₆ octahedron]", "Cl": "1 Ge at 2.61 Å, 1 Pb at 2.82 Å (Ge–Cl–Pb 180°) and 4 Cs at 3.84 Å"}, "lowest_mixture_of_other_formulas": [{"formula": "CsGeCl3", "space_group": "R3m", "share_of_atoms": 0.5, "formation_energy_eV_per_atom": -1.599, "structure_is_from": "the Materials Project"}, {"formula": "CsPb2Cl5", "space_group": "I4/mcm", "share_of_atoms": 0.343, "formation_energy_eV_per_atom": -1.71, "structure_is_from": "the Materials Project"}, {"formula": "Cs4PbCl6", "space_group": "R-3c", "share_of_atoms": 0.157, "formation_energy_eV_per_atom": -2.113, "structure_is_from": "the Materials Project"}], "energy_above_that_mixture_meV_per_atom": 23}, "structure": {"cell": {"a": 10.855}, "sites": [["Cs", "8c", 0.25, 0.25, 0.25], ["Pb", "4a", 0, 0, 0], ["Ge", "4b", 0.5, 0.5, 0.5], ["Cl", "24e", 0.2594, 0, 0]], "relaxed_in": "r²SCAN+rVV10", "before_relaxation": {"source": "a calculated one from the Alexandria database", "space_group": "Fm-3m", "cell": {"a": 11.06}, "sites": [["Cs", "8c", 0.25, 0.25, 0.25], ["Pb", "4a", 0, 0, 0], ["Ge", "4b", 0.5, 0.5, 0.5], ["Cl", "24e", 0.2593, 0, 0]]}}, "notes_on_the_results": {"notes": ["Through its 6 Cl, Pb shares corners with 6 Ge. Through its 6 Cl, Ge shares corners with 6 Pb. That count leaves out Cs.", "No moments survive from a start with parallel spins.", "The band gap is direct, at Γ."], "on_the_method": {"known_error": "On compounds with a large volume per atom in our tests, it missed measured formation enthalpies by 0.06 eV per atom and volumes by 1.7% on average. Its competing phases and elements may have used any of our builds. Put on one zero, their energies agreed within 0.13 meV per atom in nine of ten, but about one magnetic run in fifty ended in another state."}}, "run_times": {"relaxation_and_ground_state": ["The learned potential PET-MAD, first guess at the structure, which DFT may not use (10 atoms): 13 s on 4 vCPUs (Intel Xeon).", "r²SCAN+rVV10 single point, 3 runs (10 atoms): from 5 s (3×3×3 k-mesh) to 11 s (3×3×3 k-mesh, spin-polarised) on 4 vCPUs (Intel Xeon), summing to 26 s.", "r²SCAN+rVV10 relaxation (10 atoms, 3×3×3 k-mesh, 5 steps): 14 s on 4 vCPUs (Intel Xeon).", "r²SCAN+rVV10 single point with band energies, 2 runs (10 atoms, 3×3×3 k-mesh): 5 s (bands at 2 k-points) and 11 s (bands at 20 k-points) on 4 vCPUs (Intel Xeon).", "r²SCAN+rVV10+SOC single point with band energies, 2 runs (10 atoms, 3×3×3 k-mesh): 6 s (with a search for the band edges over many further k-points) and 8 s (bands at 6 k-points) on 16 vCPUs (Intel Xeon).", "Together these used 8.3 vCPU-minutes."]}}